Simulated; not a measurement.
{"series": "The Σ61 (11 1 0)[001] symmetric tilt boundary in bcc crystals", "what_changes": "the crystal", "about": "These values are gathered from the members' own records, and the series may have further members that aren't given here. A pair of members is compared in the methods that have both. The methods disagree on it if two put it in opposite orders, each by more than any stated margin, and it's otherwise too close to tell if one is within that margin. Signs are counted likewise. A percentage is null where the mean size is within the margin. Agreement between methods doesn't show that they're right.", "quantities": [{"quantity": "the boundary's energy, in J/m²", "methods_and_checks": ["DFT at 0 K in the DFT code, on the lowest form that a search with potentials found, but for any that was set aside. r²SCAN relaxed it, and PBEsol and RPBE are single points, scaled to their own bulk volumes. The parted faces keep the boundary's repeat, with no larger reconstruction, and may keep part of the boundary. This sort missed its lab check, of clean boundaries in metals. The median of three of our higher-energy boundaries stood for a polycrystal. The energies were measured hot, and ours are at 0 K. Works of separation are unchecked."], "members": [{"member": "Mo", "note": "The grains are distorted even in their middles (an atom's neighbours lie up to 0.14 Å from their places), so the two boundaries interact. ", "r²SCAN": 1.396, "PBEsol": 1.374, "RPBE": 1.264}, {"member": "Ta", "r²SCAN": 0.934, "PBEsol": 0.948, "RPBE": 0.867}, {"member": "W", "r²SCAN": 1.795, "PBEsol": 1.729, "RPBE": 1.614}], "agreement": {"margin": 0.02, "all methods": {"on_each_member's_sign": {"agree": 3, "disagree": 0}, "on_each_pair's_order": {"agree": 3, "disagree": 0}}, "PBEsol against r²SCAN": {"on_each_member's_sign": {"agree": 3, "disagree": 0}, "on_each_pair's_order": {"agree": 3, "disagree": 0}, "mean_difference": -0.0247, "mean_absolute_difference_as_percent_of_the_mean_size": 2.5, "mean_absolute_difference_in_changes_between_members_as_percent_of_their_mean_size": 9.3}, "RPBE against r²SCAN": {"on_each_member's_sign": {"agree": 3, "disagree": 0}, "on_each_pair's_order": {"agree": 3, "disagree": 0}, "mean_difference": -0.127, "mean_absolute_difference_as_percent_of_the_mean_size": 9.2, "mean_absolute_difference_in_changes_between_members_as_percent_of_their_mean_size": 13.2}}}, {"quantity": "the work of separation, in J/m²", "methods_and_checks": ["DFT at 0 K in the DFT code, on the lowest form that a search with potentials found, but for any that was set aside. r²SCAN relaxed it, and PBEsol and RPBE are single points, scaled to their own bulk volumes. The parted faces keep the boundary's repeat, with no larger reconstruction, and may keep part of the boundary. This sort missed its lab check, of clean boundaries in metals. The median of three of our higher-energy boundaries stood for a polycrystal. The energies were measured hot, and ours are at 0 K. Works of separation are unchecked."], "members": [{"member": "Mo", "note": "The grains are distorted even in their middles (an atom's neighbours lie up to 0.14 Å from their places), so the two boundaries interact. ", "r²SCAN": 5.63, "PBEsol": 5.84, "RPBE": 4.84}, {"member": "Ta", "r²SCAN": 4.56, "PBEsol": 4.73, "RPBE": 3.93}, {"member": "W", "r²SCAN": 6.82, "PBEsol": 6.92, "RPBE": 5.92}], "agreement": {"margin": 0.04, "all methods": {"on_each_member's_sign": {"agree": 3, "disagree": 0}, "on_each_pair's_order": {"agree": 3, "disagree": 0}}, "PBEsol against r²SCAN": {"on_each_member's_sign": {"agree": 3, "disagree": 0}, "on_each_pair's_order": {"agree": 3, "disagree": 0}, "mean_difference": 0.16, "mean_absolute_difference_as_percent_of_the_mean_size": 2.8, "mean_absolute_difference_in_changes_between_members_as_percent_of_their_mean_size": 4.9}, "RPBE against r²SCAN": {"on_each_member's_sign": {"agree": 3, "disagree": 0}, "on_each_pair's_order": {"agree": 3, "disagree": 0}, "mean_difference": -0.773, "mean_absolute_difference_as_percent_of_the_mean_size": 13.6, "mean_absolute_difference_in_changes_between_members_as_percent_of_their_mean_size": 11.9}}}, {"quantity": "the excess volume, in Å³/Å²", "methods_and_checks": ["DFT at 0 K in the DFT code, on the lowest form that a search with potentials found, but for any that was set aside. r²SCAN relaxed it, and PBEsol and RPBE are single points, scaled to their own bulk volumes. The parted faces keep the boundary's repeat, with no larger reconstruction, and may keep part of the boundary. This sort missed its lab check, of clean boundaries in metals. The median of three of our higher-energy boundaries stood for a polycrystal. The energies were measured hot, and ours are at 0 K. Works of separation are unchecked."], "members": [{"member": "Mo", "note": "The grains are distorted even in their middles (an atom's neighbours lie up to 0.14 Å from their places), so the two boundaries interact. ", "r²SCAN": 0.13}, {"member": "Ta", "r²SCAN": 0.11}, {"member": "W", "r²SCAN": 0.16}]}]}